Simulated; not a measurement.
{"formula": "Cs2Ag2PaSe4", "space_group": "C2/m", "property": "electric field gradients and quadrupole couplings", "method": {"name": "r²SCAN+rVV10", "program": "dft", "known_error": "In our tests on 74 crystals, none a known magnet or with a U, 83 quadrupole couplings lay typically 10% from the measured ones, but small ones can be far off, and in four salts with nearly degenerate d orbitals Fe's Mössbauer splittings were mostly 1.6 to 3 times too large."}, "notes": ["The gradients are for atoms at rest. Vzz is the tensor's principal value of largest size. A coupling is the size of eQVzz/h, for the isotope's tabulated quadrupole moment Q (Stone, IAEA, INDC(NDS)-0833, 2021). A site's number counts its element's sites in the structure's order.", "Spin–orbit coupling is left out, which can move the gradients at and beside Pa. In our tests it moved some heavy elements' by next to nothing, and Bi's in Bi₂Se₃ by over half.", "The gradients are those of the magnetic state, whose order, uneven filling of the orbitals or slight distortion can give a site a gradient or an asymmetry that the structure's symmetry forbids. Where it makes a site's atoms differ, the largest is given. An NQR line leaves out the hyperfine field of that order, which would split it.", "The remaining notes are on the crystal's structure and ground state.", "Few compounds of Pa have been made, so a missing competing phase is likelier than usual.", "A partly filled 5f shell has several states in r²SCAN, and a calculation can end in one that is up to 0.1 eV per atom above the lowest, with another gap and another ranking of the magnetic orders.", "r²SCAN puts the filled 5f levels of protactinium too high and the empty ones too low, so the real gap may be much wider than r²SCAN's.", "With spin–orbit coupling a gap in r²SCAN+rVV10 is usually too narrow, so it needn't be nearer the real one than the gap without.", "r²SCAN+rVV10 can choose the wrong magnetic order, or give one to a crystal that really has none."], "caution": "Some of these results are doubtful; see the notes after them.", "structure": {"cell": {"a": 15.664, "b": 4.31, "c": 8.422, "beta": 108.76}, "sites": [["Cs", "4i", 0.1364, 0, 0.5688], ["Ag", "4i", 0.3173, 0, 0.0165], ["Pa", "2a", 0, 0, 0], ["Se", "4i", 0.19, 0, 0.1803], ["Se", "4i", 0.4864, 0, 0.2245]], "relaxed_in": "r²SCAN+rVV10", "starting_structure": "a calculated one from the Alexandria database"}, "values": {"sites": {"Cs": {"Vzz_1e21_V_per_m2": -6.46, "asymmetry": 0.17, "Vzz_axis": "at 54° to its shortest bond (to Se)", "isotope": "133Cs", "quadrupole_coupling_size_MHz": 0.535, "highest_NQR_line_MHz": 0.114}, "Ag": {"Vzz_1e21_V_per_m2": -1.52, "asymmetry": 0.56}, "Pa": {"Vzz_1e21_V_per_m2": null}, "Se1": {"Vzz_1e21_V_per_m2": -11.0, "asymmetry": 0.92}, "Se2": {"Vzz_1e21_V_per_m2": 7.78, "asymmetry": 0.22}}}, "ground_state": {"method": "r²SCAN+rVV10", "program": "dft", "energy_above_hull_meV_per_atom": 0, "magnetic_order": "antiferromagnetic"}, "notes_on_the_results": {"notes": ["In 10²¹ V/m², Vzz comes out as +14.2 (asymmetry 0.68) at Pa. That isn't given as a value, since the f shell may be partly filled, and this calculation can't be relied on for which of its orbitals are filled.", "Where the asymmetry is near 1, Vzz's sign and axis say little.", "The remaining notes are on the crystal's structure and ground state.", "The ground state's moments on protactinium are the spins alone, without the orbital moments that spin–orbit coupling brings. The real moments on protactinium, and their order, may be quite different, or they may vanish.", "The ground state's band edges weren't searched for again with spin–orbit coupling, so its gap with that may be too wide."]}, "run_times": {"this_property": ["r²SCAN+rVV10 single point with electric field gradients (18 atoms, 80 k-points, spin-polarised): 9.5 min on 16 vCPUs (Intel Xeon)."]}}